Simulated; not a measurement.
{"formula": "C14H18O12S2Zn", "space_group": "P-1", "property": "electric field gradients and quadrupole couplings", "method": {"name": "r²SCAN+rVV10", "program": "dft", "known_error": "In our tests on 74 crystals, 83 quadrupole couplings of various elements lay typically 10% from the measured ones, and within 25% four times in five, though small ones can be far off."}, "notes": ["The gradients are for atoms at rest. Vzz is the tensor's principal value of largest size. A coupling is the size of eQVzz/h, for the isotope's tabulated quadrupole moment Q (Stone, IAEA, INDC(NDS)-0833, 2021). A site's number counts its element's sites in the structure's order.", "Our tests had no ²H. Where water or a CH₃, NH₃ or NH₄ group turns, a measured coupling is an average, and can be far smaller.", "The remaining notes are on the crystal's structure and ground state.", "The gap in r²SCAN+rVV10 is typically 20 to 30% too narrow, by our tests."], "caution": "Some of these results are doubtful; see the notes after them.", "structure": {"cell": {"a": 5.356, "b": 6.85, "c": 11.995, "alpha": 90.8, "beta": 95.89, "gamma": 101.68}, "sites": [["Zn", "1a", 0, 0, 0], ["H", "2i", 0.0357, 0.6597, 0.9028], ["H", "2i", 0.0954, 0.0227, 0.676], ["H", "2i", 0.0988, 0.6086, 0.4556], ["H", "2i", 0.1062, 0.7087, 0.2578], ["H", "2i", 0.1036, 0.133, 0.478], ["H", "2i", 0.1682, 0.2636, 0.18], ["H", "2i", 0.3015, 0.3962, 0.8868], ["H", "2i", 0.3098, 0.5836, 0.7393], ["H", "2i", 0.4776, 0.6091, 0.9079], ["C", "2i", 0.2705, 0.1048, 0.6466], ["C", "2i", 0.2751, 0.689, 0.4275], ["C", "2i", 0.2779, 0.7441, 0.3166], ["C", "2i", 0.2745, 0.1629, 0.5368], ["C", "2i", 0.4925, 0.3025, 0.3772], ["C", "2i", 0.4984, 0.7386, 0.5017], ["C", "2i", 0.4958, 0.1514, 0.7191], ["O", "2i", 0.1035, 0.2669, 0.1004], ["O", "2i", 0.2495, 0.8496, 0.0862], ["O", "2i", 0.2882, 0.6069, 0.6561], ["O", "2i", 0.2837, 0.1481, 0.9024], ["O", "2i", 0.2936, 0.2506, 0.314], ["O", "2i", 0.3125, 0.5397, 0.8717], ["S", "2i", 0.4889, 0.0512, 0.8567]], "relaxed_in": "r²SCAN+rVV10", "starting_structure": "a measured one from the Crystallography Open Database"}, "values": {"sites": {"Zn": {"Vzz_1e21_V_per_m2": -1.67, "asymmetry": 0.38, "Vzz_axis": "at 12° to its shortest bond (to O)", "isotope": "67Zn", "quadrupole_coupling_size_MHz": 4.93, "highest_NQR_line_MHz": 1.44}, "H1": {"Vzz_1e21_V_per_m2": 3.55, "asymmetry": 0.11, "isotope": "2H", "quadrupole_coupling_size_MHz": 0.246, "highest_NQR_line_MHz": 0.191}, "H2": {"Vzz_1e21_V_per_m2": 2.75, "asymmetry": 0.07, "isotope": "2H", "quadrupole_coupling_size_MHz": 0.19, "highest_NQR_line_MHz": 0.146}, "H3": {"Vzz_1e21_V_per_m2": 2.91, "asymmetry": 0.04, "isotope": "2H", "quadrupole_coupling_size_MHz": 0.201, "highest_NQR_line_MHz": 0.153}, "H4": {"Vzz_1e21_V_per_m2": 2.85, "asymmetry": 0.04, "isotope": "2H", "quadrupole_coupling_size_MHz": 0.197, "highest_NQR_line_MHz": 0.15}, "H5": {"Vzz_1e21_V_per_m2": 2.9, "asymmetry": 0.04, "isotope": "2H", "quadrupole_coupling_size_MHz": 0.201, "highest_NQR_line_MHz": 0.152}, "H6": {"Vzz_1e21_V_per_m2": 3.25, "asymmetry": 0.13, "isotope": "2H", "quadrupole_coupling_size_MHz": 0.225, "highest_NQR_line_MHz": 0.176}, "H7": {"Vzz_1e21_V_per_m2": 2.97, "asymmetry": 0.14, "isotope": "2H", "quadrupole_coupling_size_MHz": 0.205, "highest_NQR_line_MHz": 0.161}, "H8": {"Vzz_1e21_V_per_m2": 2.34, "asymmetry": 0.14, "isotope": "2H", "quadrupole_coupling_size_MHz": 0.162, "highest_NQR_line_MHz": 0.127}, "H9": {"Vzz_1e21_V_per_m2": 4.0, "asymmetry": 0.1, "isotope": "2H", "quadrupole_coupling_size_MHz": 0.277, "highest_NQR_line_MHz": 0.215}, "C1": {"Vzz_1e21_V_per_m2": 2.97, "asymmetry": 0.12}, "C2": {"Vzz_1e21_V_per_m2": 3.35, "asymmetry": 0.08}, "C3": {"Vzz_1e21_V_per_m2": 3.06, "asymmetry": 0.17}, "C4": {"Vzz_1e21_V_per_m2": 3.4, "asymmetry": 0.06}, "C5": {"Vzz_1e21_V_per_m2": 3.65, "asymmetry": 0.82}, "C6": {"Vzz_1e21_V_per_m2": 2.21, "asymmetry": 0.7}, "C7": {"Vzz_1e21_V_per_m2": 2.49, "asymmetry": 0.82}, "O1": {"Vzz_1e21_V_per_m2": -12.6, "asymmetry": 0.78, "isotope": "17O", "quadrupole_coupling_size_MHz": 7.83, "highest_NQR_line_MHz": 2.15}, "O2": {"Vzz_1e21_V_per_m2": 13.8, "asymmetry": 0.16, "isotope": "17O", "quadrupole_coupling_size_MHz": 8.52, "highest_NQR_line_MHz": 2.54}, "O3": {"Vzz_1e21_V_per_m2": 12.5, "asymmetry": 0.17, "isotope": "17O", "quadrupole_coupling_size_MHz": 7.76, "highest_NQR_line_MHz": 2.32}, "O4": {"Vzz_1e21_V_per_m2": 13.9, "asymmetry": 0.08, "isotope": "17O", "quadrupole_coupling_size_MHz": 8.63, "highest_NQR_line_MHz": 2.59}, "O5": {"Vzz_1e21_V_per_m2": -14.0, "asymmetry": 0.31, "isotope": "17O", "quadrupole_coupling_size_MHz": 8.68, "highest_NQR_line_MHz": 2.56}, "O6": {"Vzz_1e21_V_per_m2": -12.9, "asymmetry": 0.86, "isotope": "17O", "quadrupole_coupling_size_MHz": 7.99, "highest_NQR_line_MHz": 2.16}, "S": {"Vzz_1e21_V_per_m2": -20.6, "asymmetry": 0.21, "isotope": "33S", "quadrupole_coupling_size_MHz": 34.5, "highest_NQR_line_MHz": 17.4}}}, "ground_state": {"method": "r²SCAN+rVV10", "program": "dft", "energy_above_hull_meV_per_atom": 162, "magnetic_order": "none"}, "notes_on_the_results": {"notes": ["Where the asymmetry is near 1, Vzz's sign and axis say little.", "The remaining notes are on the crystal's structure and ground state.", "Its volume ends 5% smaller than in the measured structure from which it began. The calculation leaves out thermal and zero-point expansion."]}, "run_times": {"this_property": ["r²SCAN+rVV10 single point with electric field gradients (47 atoms, 96 k-points): 20 s on 16 vCPUs (AMD EPYC)."]}}